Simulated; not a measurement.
{"formula": "RbAg2SbS4", "space_group": "P3_221", "property": "relaxed structure and ground state", "method": {"name": "PBE", "program": "VASP 6.6.1", "in_general": "The crystal is relaxed with density functional theory in VASP, a plane-wave PAW code, using PBE, a GGA functional, with spin. DFT starts from a learned potential's guess (PET-MAD or PET-OMat) where that lies near the starting structure, and from the starting structure too where the guess goes far. A few collinear magnetic orders are tried wherever a moment survives, and the relaxation keeps the starting symmetry unless such an order lowers it. All this is at 0 K, for perfectly ordered crystals, without zero-point energy, spin–orbit coupling, a Hubbard U or long-range dispersion forces. VASP gives the energies, forces and stresses, and our own optimiser moves the atoms and the cell, with the stress corrected for the finite cutoff."}, "structure": {"cell": {"a": 6.735, "c": 16.94}, "sites": [["Rb", "3a", 0.44, 0, "2/3"], ["Ag", "6c", 0.0919, 0.4053, 0.5722], ["Sb", "3b", 0.2804, 0, "1/6"], ["S", "6c", 0.0275, 0.5027, 0.9469], ["S", "6c", 0.0941, 0.7625, 0.5055]], "relaxed_in": "PBE", "starting_structure": "a measured one from the Crystallography Open Database", "before_relaxation": {"space_group": "P3_221", "cell": {"a": 6.63, "c": 16.7}, "sites": [["Rb", "3a", 0.443, 0, "2/3"], ["Ag", "6c", 0.0979, 0.3807, 0.5705], ["Sb", "3b", 0.2782, 0, "1/6"], ["S", "6c", 0.0198, 0.4934, 0.9467], ["S", "6c", 0.0924, 0.7598, 0.5079]]}}, "values": {"volume_Å3_per_atom": 27.73, "density_g_per_cm3": 4.13, "formation_energy_eV_per_atom": -0.389, "band_gap_eV": 0.57, "least_direct_gap_eV": 0.68, "magnetic_order": "none"}, "measured": ["Measured at an unlisted temperature: a = 6.630 Å and c = 16.700 Å (Schimek et al., Journal of Solid State Chemistry, 1996; COD 1509707). The relaxed volume is 4.7% larger. In the measured cell, the relaxed fractional coordinates put every atom within 0.19 Å of its measured place."], "notes_on_the_results": {"notes": ["Relaxed RbAg₂SbS₄: space group P3_221, 24 atoms in the primitive cell, 27.73 Å³ per atom, 4.13 g/cm³", "Neighbours: Rb has 8 S at 3.42 to 3.53 Å. Ag has 4 S (2 at 2.53, 1 at 2.65 and 1 at 2.74 Å) [AgS₄, with angles of 93 to 140°]. Sb has 4 S at 2.39 Å [SbS₄ tetrahedron]. S1 has 1 Sb at 2.39 Å, 2 Ag at 2.53 and 2.74 Å and 2 Rb at 3.48 and 3.53 Å. S2 has 1 Sb at 2.39 Å, 2 Ag at 2.53 and 2.65 Å and 2 Rb at 3.42 and 3.50 Å. The shortest Rb–Ag distance is 3.84 Å and Ag–Sb 3.86 Å.", "DFT ends in this structure both from the starting structure and from a learned potential's guess.", "Formation energy: −0.389 eV per atom, from bcc Rb (space group Im-3m), fcc Ag (space group Fm-3m), rhombohedral Sb (space group R-3m) and orthorhombic S₈ (space group Fddd).", "Magnetism: no moments survive from a start with parallel spins.", "Band gap (PBE): 0.57 eV, indirect, from A to Γ. At their nearest, the two edges' k-points lie 0.19 Å⁻¹ apart. The least direct gap is 0.68 eV, at a point near k = (0, 0, 0.02). Here k is in the reciprocal axes of the conventional cell."]}, "run_times": {"this_calculation": ["VASP, PBE single point, 5 runs (24 atoms): from 86 s (9 k-points, spin-polarised, light settings) to 3.1 min (72 k-points) on 32 vCPUs (AMD EPYC), summing to 13 min.", "The learned potential PET-OMat, finite-difference Hessian to precondition DFT's relaxation, 2 runs (24 atoms): 14 to 15 s each on 4 vCPUs (AMD EPYC).", "VASP, PBE relaxation, 2 runs (24 atoms): 4.0 min (9 k-points, 5 steps) and 6.8 min (36 k-points, 4 steps) on 32 vCPUs.", "VASP, PBE single point with band energies (24 atoms, 36 k-points, bands at 78 k-points): 26 min on 32 vCPUs (AMD EPYC).", "Together these used 26 vCPU-hours."]}}